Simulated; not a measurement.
{"film": "organosilicate glass (SiCOH) with CH₂ as a quarter of its bridges", "gas": "HF", "bond": "Si–O", "reaction": "Si–O + HF → Si–F + H–O", "method": "Plane-wave PAW DFT in VASP 6.6.1, at Γ, in fixed periodic cells with one molecule and no spin. The learned potential PET-MAD, with D3(BJ), proposed paths from each bond's roomiest sides, chose the bonds that DFT repeats, and chose the optimiser's steps. r²SCAN+rVV10 converged every minimum and saddle on its own forces at 400 eV, and relaxed down both sides of each saddle. Vibrations, and the energies that an outcome or a doubt quotes, are also at those settings. The other energies are single points at those structures, at 600 eV and with harder PAW datasets for most non-metals, in r²SCAN+rVV10, r²SCAN, rev-vdW-DF2 and PBE0-D3(BJ), of which the last three may prefer other structures. The top and the products were also tried as a triplet and with opposed spins, in r²SCAN+rVV10.", "cells": "The film is modelled by 5 periodic cells, with no surface, which were chosen from 12 for a low energy and a wide gap. Each was built from chosen groups, with no dangling bond, by Wooten, Winer and Weaire's bond switching on our own rough springs, at a chosen 1.75 g/cm³, so its chemistry is assumed, and a deposited film has more defects. The learned potential PET-MAD-S 1.6 then relaxed each, with or without a brief anneal, and kept whichever of 50 or more local disturbances lowered it, and r²SCAN+rVV10 relaxed it to zero stress. This record uses 3 of them, with their atoms relaxed again in VASP.", "atoms_in_a_cell": {"Si": 32, "C": 16, "O": 48, "H": 32}, "check_against_measurements": "These reactions missed our check against the literature, which is thin, and covers only H₂O and H₂ at Si–O, Ge–O, Si–Si and Si–N. With zero-point energies, r²SCAN+rVV10's lowest energies of reaction were 0.5 to 1.6 eV under four measured enthalpies, in silica, a sodium silicate and amorphous silicon, with one sign right. That mean error of 1.1 eV, or 530% of their size, misses both our first mark of 35% and the looser 0.3 eV that replaced it. Looking afterwards, we found each measured value between our lowest and typical ones, so these quickly made cells' most strained bonds are probably weaker than those that such measurements see. Only two of three measured orders were right, as H₂ came out harder to free from silicon than from its nitride. Two barriers met their mark of 25% on average, which says little: H₂'s release from silicon was 36% too high, and SiO₂'s typical barrier for H₂O matched a value that a model only extrapolates from the growth of cracks.", "known_errors": "In 14 such reactions of small molecules, all four functionals put the top too low against CCSD(T), by 0.16 to 0.23 eV on average (12 to 18%). So their agreement doesn't bound the error, and a rate may be 10³ to 10⁴ times too high at 25 °C, though tunnelling would raise the true one. Their energies of reaction were 0.03 to 0.05 eV off (4 to 8%). At 26 bonds in films, none of them a sulphide or selenide, our second DFT code agreed in r²SCAN+rVV10 to about 0.01 eV (1 to 2%). So did a 2×2×2 mesh, but for In₂O₃ and silicon's Si–Si, where it was 0.05 to 0.08 eV higher (3 to 13%). The search can miss the molecule's lowest pose near a bond, which leaves a barrier too low. The rest is by the learned potential. In a cell twice as wide, tops moved by 0.05 eV on average (3%) and products by 0.08 eV (13%), mostly down. The choice of random bonds leaves a typical value unsure by about 0.2 eV (11% of a top, and 27% of an energy of reaction), and a lowest value depends on these cells' few most strained bonds. In eight cases of silicon's compounds with no metal, a search with twice the effort moved no lowest or median top or energy of reaction by over 0.07 eV (7% of their mean size).", "definitions": "The molecule H–Y splits across one of the film's bonds M–X, to give M–Y and X–H. Here M is Si, X is O, and Y is the molecule's F. Energies over the free gas include the strain of making room in a cell of fixed volume, which a surface would spare, and which can outweigh the bonds' own energies in a dense film or for a large molecule. The molecule reacts alone, inside the film. A second molecule, a surface, a charge or a radical can lower the barrier greatly. Other reactions, as where H goes to an atom that isn't bonded to M, weren't searched, and may be easier or end lower. These products too may lie lower once they have moved further apart. The top is the path's highest saddle, and the barrier counts from the lowest minimum found before it, which is usually the intact molecule near the bond or bound to M. Its way through the film to that minimum isn't included, and may be the slower step. The potential also proposed other forms of the molecule and of the products near the path's two ends, and the ways between those and the path weren't followed. The energy of reaction is that of the products' lowest form found. Where the film relaxed lower once the gas was taken away, energies count from that. Rates are for one bond, by harmonic transition-state theory, with no tunnelling or back reaction. Only the molecule, M, X and X's own H vibrate, none more softly than 60 cm⁻¹. A prefactor goes with the barrier as given, and so holds the zero-point term. The rate at 1 bar is the rate once there times the chance that a molecule is there, in equilibrium with an ideal gas, and free energies have each gas at 1 bar. The film needn't last at these temperatures.", "search": "The cells have 288 such bonds. The potential searched 24 at random, and 24 more whose tops or products were their cell's lowest in a quicker look at the rest. At the random ones it found a saddle at 24. Those counts aren't DFT's.", "summary_eV": {"the lowest top over the free gas": {"r²SCAN+rVV10": 0.38, "r²SCAN": 0.52, "rev-vdW-DF2": 0.41, "PBE0-D3(BJ)": 0.53}, "the barrier at the bond with the lowest top": {"r²SCAN+rVV10": 0.87, "r²SCAN": 0.9, "rev-vdW-DF2": 0.88, "PBE0-D3(BJ)": 0.97}, "the lowest energy of reaction": {"r²SCAN+rVV10": -0.65, "r²SCAN": -0.51, "rev-vdW-DF2": -0.56, "PBE0-D3(BJ)": -0.49}, "a typical top over the free gas": {"r²SCAN+rVV10": 1.01, "r²SCAN": 1.15, "rev-vdW-DF2": 1.03, "PBE0-D3(BJ)": 1.15, "note": "It's over 3 bonds."}, "a typical barrier": {"r²SCAN+rVV10": 1.51, "r²SCAN": 1.52, "rev-vdW-DF2": 1.46, "PBE0-D3(BJ)": 1.56, "note": "It's over 3 bonds."}, "a typical energy of reaction": {"r²SCAN+rVV10": 0.33, "r²SCAN": 0.47, "rev-vdW-DF2": 0.42, "PBE0-D3(BJ)": 0.48, "note": "It's over 3 bonds."}}, "methods_agree_on": {"the sign of the lowest energy of reaction": true, "the sign of a typical energy of reaction": true, "the order of the bonds' tops": true, "the order of their energies of reaction": true}, "bonds": [{"cell": 1, "atoms_M_and_X": [2, 76], "chosen_for": "being typical", "outcome": "The path has one saddle. The barrier counts from another minimum of the molecule's, which lies 0.10 eV under the path's start.", "over_the_free_gas_and_the_bare_film_eV": {"before the top": {"r²SCAN+rVV10": -0.46, "r²SCAN": -0.32, "rev-vdW-DF2": -0.35, "PBE0-D3(BJ)": -0.32}, "top": {"r²SCAN+rVV10": 1.1, "r²SCAN": 1.21, "rev-vdW-DF2": 1.1, "PBE0-D3(BJ)": 1.2}, "products": {"r²SCAN+rVV10": 0.32, "r²SCAN": 0.45, "rev-vdW-DF2": 0.4, "PBE0-D3(BJ)": 0.44}}, "barrier_eV": {"r²SCAN+rVV10": 1.55, "r²SCAN": 1.53, "rev-vdW-DF2": 1.45, "PBE0-D3(BJ)": 1.52}, "r²SCAN+rVV10": {"zero-point_energies_to_add_eV": {"before the top": 0.08, "top": 0.02, "products": 0.11}, "top's_imaginary_wavenumber_with_the_rest_of_the_film_held_per_cm": 316, "bare_film": {"M's_neighbours_Å": "O 1.60, O 1.62, O 1.62, O 1.63", "X's_neighbours_Å": "Si 1.62, Si 1.63", "angles_at_X_from_M_degrees": [128], "distances_Å": {"M–X": 1.63}, "Bader_charges": {"M": 3.26, "X": -1.64}, "gap_at_Γ_eV": {"r²SCAN+rVV10": 5.5, "PBE0-D3(BJ)": 7.17}}, "before the top": {"distances_Å": {"M–X": 1.63, "M–Y": 3.06, "Y–H": 0.95, "X–H": 3.55}, "Bader_charges": {"M": 3.26, "X": -1.63, "Y": -0.79, "H": 0.75}, "Y's_neighbours_Å": "H 0.95", "gap_at_Γ_eV": {"r²SCAN+rVV10": 5.48, "PBE0-D3(BJ)": 7.16}}, "top": {"distances_Å": {"M–X": 1.8, "M–Y": 1.95, "Y–H": 1.3, "X–H": 1.09}, "Bader_charges": {"M": 3.26, "X": -1.56, "Y": -0.81, "H": 0.69}, "gap_at_Γ_eV": {"r²SCAN+rVV10": 5.45, "PBE0-D3(BJ)": 7.12}}, "products": {"distances_Å": {"M–X": 2.61, "M–Y": 1.62, "Y–H": 1.77, "X–H": 0.97}, "Bader_charges": {"M": 3.28, "X": -1.5, "Y": -0.85, "H": 0.68}, "Y's_neighbours_Å": "Si 1.62", "gap_at_Γ_eV": {"r²SCAN+rVV10": 5.45, "PBE0-D3(BJ)": 7.12}}, "atoms_about_M_at_the_top_Å": "Si(M) 0.00 0.00 0.00; O -0.85 0.11 1.35; O 0.31 -1.51 -0.49; O 1.49 0.52 0.54; O(X) 0.12 1.02 -1.49; F(Y) -1.72 0.02 -0.91; H(H) -0.94 0.78 -1.61; Si 1.36 -2.15 -1.55; Si 1.00 0.52 -2.84; O 1.73 -0.88 -2.55; O 1.17 3.08 0.29; H -3.64 -0.68 0.49; O -0.20 0.36 -3.87; O 2.03 1.68 -3.23; H -0.07 3.66 -2.45", "rates": {"25 °C": {"log10_prefactor_per_s": 13.1, "log10_rate_once_there_per_s": -13.1, "log10_rate_at_1_bar_per_s": -13.5, "its_range_over_the_methods": [-15.2, -13.2], "free_energy_of_reaction_eV": 0.85}, "400 °C": {"log10_prefactor_per_s": 12.5, "log10_rate_once_there_per_s": 0.9, "log10_rate_at_1_bar_per_s": -2.9, "its_range_over_the_methods": [-3.8, -2.9], "free_energy_of_reaction_eV": 1.41}, "900 °C": {"log10_prefactor_per_s": 12.3, "log10_rate_once_there_per_s": 5.6, "log10_rate_at_1_bar_per_s": 0.7, "its_range_over_the_methods": [0.2, 0.7], "free_energy_of_reaction_eV": 2.14}}}}, {"cell": 2, "atoms_M_and_X": [5, 82], "chosen_for": "a low top", "outcome": "The path has one saddle. M and X stay bonded in the products.", "over_the_free_gas_and_the_bare_film_eV": {"before the top": {"r²SCAN+rVV10": -0.59, "r²SCAN": -0.47, "rev-vdW-DF2": -0.54, "PBE0-D3(BJ)": -0.52}, "top": {"r²SCAN+rVV10": 0.43, "r²SCAN": 0.58, "rev-vdW-DF2": 0.46, "PBE0-D3(BJ)": 0.59}, "products": {"r²SCAN+rVV10": 0.06, "r²SCAN": 0.22, "rev-vdW-DF2": 0.13, "PBE0-D3(BJ)": 0.22}}, "barrier_eV": {"r²SCAN+rVV10": 1.02, "r²SCAN": 1.05, "rev-vdW-DF2": 1.0, "PBE0-D3(BJ)": 1.11}, "r²SCAN+rVV10": {"zero-point_energies_to_add_eV": {"before the top": 0.07, "top": 0.0, "products": 0.1}, "top's_imaginary_wavenumber_with_the_rest_of_the_film_held_per_cm": 509, "bare_film": {"M's_neighbours_Å": "O 1.62, O 1.64, O 1.64, C 1.84", "X's_neighbours_Å": "Si 1.62, Si 1.62", "angles_at_X_from_M_degrees": [127], "distances_Å": {"M–X": 1.62}, "Bader_charges": {"M": 3.15, "X": -1.64}, "gap_at_Γ_eV": {"r²SCAN+rVV10": 5.43, "PBE0-D3(BJ)": 7.13}}, "before the top": {"distances_Å": {"M–X": 1.62, "M–Y": 3.3, "Y–H": 0.95, "X–H": 2.45}, "Bader_charges": {"M": 3.14, "X": -1.64, "Y": -0.79, "H": 0.75}, "Y's_neighbours_Å": "H 0.95", "gap_at_Γ_eV": {"r²SCAN+rVV10": 5.49, "PBE0-D3(BJ)": 7.2}}, "top": {"distances_Å": {"M–X": 1.73, "M–Y": 2.0, "Y–H": 1.32, "X–H": 1.09}, "Bader_charges": {"M": 3.15, "X": -1.58, "Y": -0.82, "H": 0.7}, "gap_at_Γ_eV": {"r²SCAN+rVV10": 5.46, "PBE0-D3(BJ)": 7.16}}, "products": {"distances_Å": {"M–X": 1.78, "M–Y": 1.71, "Y–H": 2.08, "X–H": 1.0}, "Bader_charges": {"M": 3.17, "X": -1.54, "Y": -0.87, "H": 0.68}, "Y's_neighbours_Å": "Si 1.71", "gap_at_Γ_eV": {"r²SCAN+rVV10": 5.37, "PBE0-D3(BJ)": 7.07}}, "atoms_about_M_at_the_top_Å": "Si(M) 0.00 0.00 0.00; O 0.44 -1.16 -1.08; O 1.44 0.88 0.12; O(X) -0.78 1.36 -0.74; C -0.44 -0.26 1.77; F(Y) -1.89 -0.48 -0.44; H(H) -1.68 0.75 -0.87; H 0.49 -0.37 2.34; H -1.03 -1.18 1.88; Si -0.26 2.87 -1.22; O -1.13 2.60 1.87; O 0.45 3.59 0.03; O 0.82 2.69 -2.40; O -2.31 1.03 -2.91; H -3.46 -0.03 1.78; C -1.76 3.65 -1.88", "rates": {"25 °C": {"log10_prefactor_per_s": 13.1, "log10_rate_once_there_per_s": -4.1, "log10_rate_at_1_bar_per_s": -4.1, "its_range_over_the_methods": [-5.6, -3.9], "free_energy_of_reaction_eV": 0.59}, "400 °C": {"log10_prefactor_per_s": 12.4, "log10_rate_once_there_per_s": 4.8, "log10_rate_at_1_bar_per_s": 2.3, "its_range_over_the_methods": [1.1, 2.3], "free_energy_of_reaction_eV": 1.18}, "900 °C": {"log10_prefactor_per_s": 12.2, "log10_rate_once_there_per_s": 7.8, "log10_rate_at_1_bar_per_s": 3.7, "its_range_over_the_methods": [3.0, 3.7], "free_energy_of_reaction_eV": 1.94}}}}, {"cell": 2, "atoms_M_and_X": [19, 74], "chosen_for": "a low top", "outcome": "The path has 2 saddles.", "over_the_free_gas_and_the_bare_film_eV": {"before the top": {"r²SCAN+rVV10": -0.49, "r²SCAN": -0.37, "rev-vdW-DF2": -0.47, "PBE0-D3(BJ)": -0.44}, "top": {"r²SCAN+rVV10": 0.38, "r²SCAN": 0.52, "rev-vdW-DF2": 0.41, "PBE0-D3(BJ)": 0.53}, "products": {"r²SCAN+rVV10": -0.48, "r²SCAN": -0.34, "rev-vdW-DF2": -0.34, "PBE0-D3(BJ)": -0.4}}, "barrier_eV": {"r²SCAN+rVV10": 0.87, "r²SCAN": 0.9, "rev-vdW-DF2": 0.88, "PBE0-D3(BJ)": 0.97}, "r²SCAN+rVV10": {"zero-point_energies_to_add_eV": {"before the top": 0.07, "top": 0.0, "products": 0.11}, "top's_imaginary_wavenumber_with_the_rest_of_the_film_held_per_cm": 353, "each_step's_start,_saddle_and_end_over_the_path's_start,_at_the_search's_settings,_eV": [[0.0, 0.81, 0.61], [0.61, 0.68, 0.06]], "bare_film": {"M's_neighbours_Å": "O 1.62, O 1.63, O 1.64, C 1.87", "X's_neighbours_Å": "Si 1.63, Si 1.65", "angles_at_X_from_M_degrees": [138], "distances_Å": {"M–X": 1.63}, "Bader_charges": {"M": 3.14, "X": -1.64}, "gap_at_Γ_eV": {"r²SCAN+rVV10": 5.43, "PBE0-D3(BJ)": 7.13}}, "before the top": {"distances_Å": {"M–X": 1.66, "M–Y": 3.58, "Y–H": 0.95, "X–H": 1.69}, "Bader_charges": {"M": 3.13, "X": -1.63, "Y": -0.78, "H": 0.74}, "Y's_neighbours_Å": "H 0.95", "gap_at_Γ_eV": {"r²SCAN+rVV10": 5.42, "PBE0-D3(BJ)": 7.14}}, "top": {"distances_Å": {"M–X": 1.78, "M–Y": 2.0, "Y–H": 1.27, "X–H": 1.11}, "Bader_charges": {"M": 3.13, "X": -1.56, "Y": -0.81, "H": 0.68}, "gap_at_Γ_eV": {"r²SCAN+rVV10": 5.45, "PBE0-D3(BJ)": 7.16}}, "products": {"distances_Å": {"M–X": 3.72, "M–Y": 1.6, "Y–H": 1.67, "X–H": 0.97}, "Bader_charges": {"M": 3.15, "X": -1.48, "Y": -0.85, "H": 0.66}, "Y's_neighbours_Å": "Si 1.60", "gap_at_Γ_eV": {"r²SCAN+rVV10": 5.41, "PBE0-D3(BJ)": 7.12}}, "atoms_about_M_at_the_top_Å": "Si(M) 0.00 0.00 0.00; O -0.36 -0.98 -1.27; O 1.22 0.88 -0.71; O(X) 1.06 -0.68 1.26; C -1.26 1.31 0.39; F(Y) -1.03 -1.28 1.15; H(H) 0.16 -1.22 1.60; H -0.85 2.29 0.11; H -1.49 1.34 1.47; Si -1.61 -0.94 -2.33; H 1.79 -2.29 -0.96; H 0.85 -3.17 0.25; Si 2.47 -0.34 2.16; H 3.35 0.84 0.29; O -3.66 -0.20 0.21; O 2.02 0.84 3.16; C 3.79 0.09 0.96; O -3.18 -0.13 2.83; O 2.80 -1.64 3.09", "rates": {"25 °C": {"log10_prefactor_per_s": 12.8, "log10_rate_once_there_per_s": -2.0, "log10_rate_at_1_bar_per_s": -2.0, "its_range_over_the_methods": [-3.8, -2.0], "free_energy_of_reaction_eV": 0.04}, "400 °C": {"log10_prefactor_per_s": 12.1, "log10_rate_once_there_per_s": 5.6, "log10_rate_at_1_bar_per_s": 2.6, "its_range_over_the_methods": [1.4, 2.6], "free_energy_of_reaction_eV": 0.6}, "900 °C": {"log10_prefactor_per_s": 11.9, "log10_rate_once_there_per_s": 8.1, "log10_rate_at_1_bar_per_s": 3.8, "its_range_over_the_methods": [3.2, 3.8], "free_energy_of_reaction_eV": 1.31}}}}, {"cell": 3, "atoms_M_and_X": [18, 80], "chosen_for": "low products", "outcome": "The path has one saddle. The barrier counts from another minimum of the molecule's, which lies 0.03 eV under the path's start.", "over_the_free_gas_and_the_bare_film_eV": {"before the top": {"r²SCAN+rVV10": -0.44, "r²SCAN": -0.28, "rev-vdW-DF2": -0.3, "PBE0-D3(BJ)": -0.27}, "top": {"r²SCAN+rVV10": 0.6, "r²SCAN": 0.76, "rev-vdW-DF2": 0.57, "PBE0-D3(BJ)": 0.8}, "products": {"r²SCAN+rVV10": -0.65, "r²SCAN": -0.51, "rev-vdW-DF2": -0.56, "PBE0-D3(BJ)": -0.49}}, "barrier_eV": {"r²SCAN+rVV10": 1.04, "r²SCAN": 1.04, "rev-vdW-DF2": 0.88, "PBE0-D3(BJ)": 1.06}, "r²SCAN+rVV10": {"zero-point_energies_to_add_eV": {"before the top": 0.08, "top": 0.01, "products": 0.11}, "top's_imaginary_wavenumber_with_the_rest_of_the_film_held_per_cm": 316, "bare_film": {"M's_neighbours_Å": "O 1.61, O 1.62, O 1.62, O 1.62", "X's_neighbours_Å": "Si 1.62, Si 1.62", "angles_at_X_from_M_degrees": [162], "distances_Å": {"M–X": 1.62}, "Bader_charges": {"M": 3.28, "X": -1.64}, "gap_at_Γ_eV": {"r²SCAN+rVV10": 5.35, "PBE0-D3(BJ)": 7.01}}, "before the top": {"distances_Å": {"M–X": 1.62, "M–Y": 3.07, "Y–H": 0.95, "X–H": 3.54}, "Bader_charges": {"M": 3.28, "X": -1.64, "Y": -0.8, "H": 0.76}, "Y's_neighbours_Å": "H 0.95", "gap_at_Γ_eV": {"r²SCAN+rVV10": 5.34, "PBE0-D3(BJ)": 7.0}}, "top": {"distances_Å": {"M–X": 1.8, "M–Y": 1.97, "Y–H": 1.28, "X–H": 1.1}, "Bader_charges": {"M": 3.27, "X": -1.56, "Y": -0.81, "H": 0.69}, "gap_at_Γ_eV": {"r²SCAN+rVV10": 5.35, "PBE0-D3(BJ)": 7.02}}, "products": {"distances_Å": {"M–X": 2.94, "M–Y": 1.59, "Y–H": 3.28, "X–H": 0.97}, "Bader_charges": {"M": 3.28, "X": -1.49, "Y": -0.85, "H": 0.68}, "Y's_neighbours_Å": "Si 1.59", "gap_at_Γ_eV": {"r²SCAN+rVV10": 5.36, "PBE0-D3(BJ)": 7.03}}, "atoms_about_M_at_the_top_Å": "Si(M) 0.00 0.00 0.00; O 0.38 1.50 0.47; O 0.55 -0.53 -1.44; O -1.61 0.17 -0.36; O(X) -0.34 -1.11 1.37; F(Y) 1.70 -0.61 0.80; H(H) 0.76 -1.15 1.48; Si -1.35 -2.33 1.96; O 3.00 2.05 0.36; O -1.44 -3.41 0.81; O -2.80 -1.77 2.33; O -0.63 -2.89 3.28; H 2.98 -0.70 3.44", "rates": {"25 °C": {"log10_prefactor_per_s": 13.3, "log10_rate_once_there_per_s": -4.2, "log10_rate_at_1_bar_per_s": -4.8, "its_range_over_the_methods": [-8.0, -4.2], "free_energy_of_reaction_eV": -0.13}, "400 °C": {"log10_prefactor_per_s": 12.6, "log10_rate_once_there_per_s": 4.9, "log10_rate_at_1_bar_per_s": 0.8, "its_range_over_the_methods": [-0.6, 1.0], "free_energy_of_reaction_eV": 0.44}, "900 °C": {"log10_prefactor_per_s": 12.4, "log10_rate_once_there_per_s": 7.9, "log10_rate_at_1_bar_per_s": 2.8, "its_range_over_the_methods": [2.0, 2.9], "free_energy_of_reaction_eV": 1.17}}}}, {"cell": 3, "atoms_M_and_X": [19, 49], "chosen_for": "being typical", "outcome": "The path has 2 saddles. With the rest of the film held, the reacting atoms have no unstable vibration at the top, so their softest stands in for it, and any rate is rougher. The products' lowest form is 0.12 eV under the path's own end.", "over_the_free_gas_and_the_bare_film_eV": {"before the top": {"r²SCAN+rVV10": -0.51, "r²SCAN": -0.4, "rev-vdW-DF2": -0.47, "PBE0-D3(BJ)": -0.45}, "top": {"r²SCAN+rVV10": 1.02, "r²SCAN": 1.16, "rev-vdW-DF2": 1.04, "PBE0-D3(BJ)": 1.18}, "products": {"r²SCAN+rVV10": 0.5, "r²SCAN": 0.65, "rev-vdW-DF2": 0.55, "PBE0-D3(BJ)": 0.68}}, "barrier_eV": {"r²SCAN+rVV10": 1.53, "r²SCAN": 1.56, "rev-vdW-DF2": 1.51, "PBE0-D3(BJ)": 1.63}, "r²SCAN+rVV10": {"zero-point_energies_to_add_eV": {"before the top": 0.07, "top": 0.1, "products": 0.11}, "each_step's_start,_saddle_and_end_over_the_path's_start,_at_the_search's_settings,_eV": [[0.0, 1.46, 1.41], [1.42, 1.53, 1.16]], "bare_film": {"M's_neighbours_Å": "O 1.60, O 1.61, O 1.61, O 1.63", "X's_neighbours_Å": "Si 1.62, Si 1.63", "angles_at_X_from_M_degrees": [144], "distances_Å": {"M–X": 1.63}, "Bader_charges": {"M": 3.28, "X": -1.64}, "gap_at_Γ_eV": {"r²SCAN+rVV10": 5.35, "PBE0-D3(BJ)": 7.01}}, "before the top": {"distances_Å": {"M–X": 1.65, "M–Y": 3.59, "Y–H": 0.95, "X–H": 1.68}, "Bader_charges": {"M": 3.28, "X": -1.63, "Y": -0.79, "H": 0.75}, "Y's_neighbours_Å": "H 0.95", "gap_at_Γ_eV": {"r²SCAN+rVV10": 5.35, "PBE0-D3(BJ)": 7.06}}, "top": {"distances_Å": {"M–X": 2.05, "M–Y": 1.69, "Y–H": 1.77, "X–H": 0.97}, "Bader_charges": {"M": 3.28, "X": -1.48, "Y": -0.86, "H": 0.66}, "gap_at_Γ_eV": {"r²SCAN+rVV10": 5.27, "PBE0-D3(BJ)": 6.94}}, "products": {"distances_Å": {"M–X": 2.17, "M–Y": 1.62, "Y–H": 3.19, "X–H": 0.98}, "Bader_charges": {"M": 3.28, "X": -1.49, "Y": -0.86, "H": 0.67}, "Y's_neighbours_Å": "Si 1.62", "gap_at_Γ_eV": {"r²SCAN+rVV10": 5.4, "PBE0-D3(BJ)": 7.07}}, "atoms_about_M_at_the_top_Å": "Si(M) 0.00 0.00 0.00; O -0.61 0.65 1.34; O 1.22 0.90 -0.59; O -1.06 0.29 -1.23; F(Y) 1.10 -1.08 0.69; O(X) -0.94 -1.82 0.12; H(H) -0.28 -2.20 0.73; H -1.37 -0.96 2.60; Si -1.52 -2.99 -0.93; O 3.62 -0.41 -0.42; O -0.98 -2.72 -2.41; O -3.12 -2.90 -0.81; H 3.05 -3.08 0.99; O -0.91 -4.37 -0.35; H -1.33 -3.98 1.92", "rates": {"25 °C": {"log10_prefactor_per_s": 11.1, "log10_rate_once_there_per_s": -14.7, "log10_rate_at_1_bar_per_s": -14.7, "its_range_over_the_methods": [-16.6, -14.5], "free_energy_of_reaction_eV": 1.02}, "400 °C": {"log10_prefactor_per_s": 11.3, "log10_rate_once_there_per_s": -0.2, "log10_rate_at_1_bar_per_s": -3.2, "its_range_over_the_methods": [-4.4, -3.2], "free_energy_of_reaction_eV": 1.59}, "900 °C": {"log10_prefactor_per_s": 11.3, "log10_rate_once_there_per_s": 4.7, "log10_rate_at_1_bar_per_s": 0.4, "its_range_over_the_methods": [-0.3, 0.4], "free_energy_of_reaction_eV": 2.32}}}}, {"cell": 3, "atoms_M_and_X": [30, 49], "chosen_for": "being typical", "outcome": "The path has one saddle. The barrier counts from another minimum of the molecule's, which lies 0.16 eV under the path's start.", "over_the_free_gas_and_the_bare_film_eV": {"before the top": {"r²SCAN+rVV10": -0.51, "r²SCAN": -0.4, "rev-vdW-DF2": -0.47, "PBE0-D3(BJ)": -0.45}, "top": {"r²SCAN+rVV10": 0.93, "r²SCAN": 1.08, "rev-vdW-DF2": 0.95, "PBE0-D3(BJ)": 1.08}, "products": {"r²SCAN+rVV10": 0.16, "r²SCAN": 0.31, "rev-vdW-DF2": 0.3, "PBE0-D3(BJ)": 0.31}}, "barrier_eV": {"r²SCAN+rVV10": 1.43, "r²SCAN": 1.48, "rev-vdW-DF2": 1.42, "PBE0-D3(BJ)": 1.54}, "r²SCAN+rVV10": {"zero-point_energies_to_add_eV": {"before the top": 0.07, "top": 0.03, "products": 0.12}, "top's_imaginary_wavenumber_with_the_rest_of_the_film_held_per_cm": 119, "bare_film": {"M's_neighbours_Å": "O 1.61, O 1.61, O 1.62, O 1.63", "X's_neighbours_Å": "Si 1.62, Si 1.63", "angles_at_X_from_M_degrees": [144], "distances_Å": {"M–X": 1.62}, "Bader_charges": {"M": 3.27, "X": -1.64}, "gap_at_Γ_eV": {"r²SCAN+rVV10": 5.35, "PBE0-D3(BJ)": 7.01}}, "before the top": {"distances_Å": {"M–X": 1.65, "M–Y": 3.57, "Y–H": 0.95, "X–H": 1.68}, "Bader_charges": {"M": 3.26, "X": -1.63, "Y": -0.8, "H": 0.75}, "Y's_neighbours_Å": "H 0.95", "gap_at_Γ_eV": {"r²SCAN+rVV10": 5.35, "PBE0-D3(BJ)": 7.05}}, "top": {"distances_Å": {"M–X": 1.8, "M–Y": 1.94, "Y–H": 1.34, "X–H": 1.07}, "Bader_charges": {"M": 3.27, "X": -1.56, "Y": -0.82, "H": 0.69}, "gap_at_Γ_eV": {"r²SCAN+rVV10": 5.27, "PBE0-D3(BJ)": 6.93}}, "products": {"distances_Å": {"M–X": 2.13, "M–Y": 1.62, "Y–H": 3.14, "X–H": 0.98}, "Bader_charges": {"M": 3.29, "X": -1.49, "Y": -0.86, "H": 0.67}, "Y's_neighbours_Å": "Si 1.62", "gap_at_Γ_eV": {"r²SCAN+rVV10": 5.35, "PBE0-D3(BJ)": 7.03}}, "atoms_about_M_at_the_top_Å": "Si(M) 0.00 0.00 0.00; O 0.24 0.32 -1.57; O -0.11 -1.58 0.43; O -1.56 0.44 0.32; O(X) 0.66 1.40 0.92; F(Y) 1.90 -0.28 0.30; H(H) 1.60 0.90 0.86; H -0.36 -0.95 2.68; Si -0.24 -0.42 -2.95; Si 0.72 -2.98 0.36; Si 0.84 3.07 0.79; O -0.08 3.66 -0.37; H 1.95 -2.35 2.37; H -0.31 1.99 3.46; O 2.40 3.22 0.49; O 0.49 3.64 2.23", "rates": {"25 °C": {"log10_prefactor_per_s": 12.4, "log10_rate_once_there_per_s": -11.9, "log10_rate_at_1_bar_per_s": -11.9, "its_range_over_the_methods": [-13.7, -11.8], "free_energy_of_reaction_eV": 0.69}, "400 °C": {"log10_prefactor_per_s": 11.9, "log10_rate_once_there_per_s": 1.2, "log10_rate_at_1_bar_per_s": -1.8, "its_range_over_the_methods": [-3.0, -1.8], "free_energy_of_reaction_eV": 1.26}, "900 °C": {"log10_prefactor_per_s": 11.7, "log10_rate_once_there_per_s": 5.6, "log10_rate_at_1_bar_per_s": 1.3, "its_range_over_the_methods": [0.6, 1.3], "free_energy_of_reaction_eV": 2.01}}}}], "run_times": ["r²SCAN+rVV10 relaxation of the film alone, in VASP, 3 runs (128 atoms): 240 to 320 s each on 16 vCPUs (AMD EPYC, Intel Xeon).", "a search for the reaction's paths with the learned potential PET-MAD and D3(BJ), 3 runs (130 atoms): 3,269 to 4,740 s each on 8 vCPUs (AMD EPYC, Intel Xeon).", "r²SCAN+rVV10 search for the saddle and its two sides, in VASP, with the learned potential PET-MAD choosing the steps, 6 runs (130 atoms): 1,340 to 2,541 s each on 16 vCPUs (AMD EPYC, Intel Xeon).", "r²SCAN+rVV10 relaxation of the products, in VASP, with the learned potential PET-MAD choosing the steps, 6 runs (130 atoms): 172 to 877 s each on 16 vCPUs (AMD EPYC, Intel Xeon).", "single points in r²SCAN+rVV10, then rev-vdW-DF2, then r²SCAN, then PBE0-D3(BJ), in VASP, 22 runs (2 to 130 atoms): 238 to 2,111 s each on 16 vCPUs (AMD EPYC, Intel Xeon).", "r²SCAN+rVV10 vibrations of the reacting atoms, by finite differences, in VASP, 24 runs (128 to 130 atoms): 526 to 1,895 s each on 16 vCPUs (AMD EPYC, Intel Xeon).", "r²SCAN+rVV10 single points with no spin, opposed spins and as a triplet, in VASP, 12 runs (130 atoms): 485 to 1,129 s each on 16 vCPUs (AMD EPYC, Intel Xeon).", "r²SCAN+rVV10 relaxation of the film once the gas is taken out, in VASP, with the learned potential PET-MAD choosing the steps, 6 runs (128 atoms): 219 to 291 s each on 16 vCPUs (AMD EPYC, Intel Xeon).", "r²SCAN+rVV10 relaxation and vibrations of the free gas, in VASP (2 atoms): 341 s on 16 vCPUs (Intel Xeon)."]}